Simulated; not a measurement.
{"formula": "TiPTe", "space_group": "Immm", "property": "electric field gradients and quadrupole couplings", "method": {"name": "r²SCAN", "program": "dft", "known_error": "In our tests on 74 crystals, 83 quadrupole couplings of various elements lay typically 10% from the measured ones, and within 25% four times in five, though small ones can be far off."}, "notes": ["The gradients are for atoms at rest. Vzz is the tensor's principal value of largest size. A coupling is the size of eQVzz/h, for the isotope's tabulated quadrupole moment Q (Stone, IAEA, INDC(NDS)-0833, 2021).", "Spin–orbit coupling is left out, which can move the gradients at and beside Te. In our tests it moved some heavy elements' by next to nothing, and Bi's in Bi₂Se₃ by over half."], "caution": "Some of these results are doubtful; see the notes after them.", "structure": {"cell": {"a": 3.52, "b": 5.468, "c": 12.62}, "sites": [["Ti", "4i", 0, 0, 0.3805], ["P", "4g", 0, 0.3, 0], ["Te", "4j", 0.5, 0, 0.2038]], "relaxed_in": "r²SCAN", "starting_structure": "a calculated one from the Alexandria database"}, "values": {"sites": {"Ti": {"Vzz_1e21_V_per_m2": 2.53, "asymmetry": 0.97, "isotope": "49Ti", "quadrupole_coupling_size_MHz": 15.1, "highest_NQR_line_MHz": 2.91}, "P": {"Vzz_1e21_V_per_m2": 5.62, "asymmetry": 0.16}, "Te": {"Vzz_1e21_V_per_m2": 13.2, "asymmetry": 0.5}}}, "ground_state": {"method": "r²SCAN", "program": "dft", "energy_above_hull_meV_per_atom": 68, "magnetic_order": "none"}, "notes_on_the_results": {"notes": ["At P and Te, a coarser mesh of k-points may change the gradient by up to a quarter, or by 0.04 × 10²¹ V/m² where it is small.", "Where the asymmetry is near 1, Vzz's sign and axis say little."]}, "run_times": {"this_property": ["r²SCAN single point with electric field gradients (6 atoms, 3,645 k-points): 14 s on 16 vCPUs (AMD EPYC).", "r²SCAN single point with electric field gradients (6 atoms, 1,568 k-points): 27 s on 4 vCPUs (AMD EPYC).", "Together these used 5.5 vCPU-minutes."]}}